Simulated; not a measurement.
{"material": "Cd(0001) on Mo₂N(101) (anti-anatase structure)", "family": "metal films on conducting carbides and nitrides", "design": {"metal": "Cd(0001)", "substrate": "Mo2N(101)"}, "interface": "Cd(0001) on Mo₂N(101) (anti-anatase structure)", "metal_structure": "hcp", "model": "A clean film on a clean face, at 0 K. It is strained to a common cell with at least six of its atoms to a layer, and never to a smaller one or a multiple of that, even where the two lattices match, so it usually meets the face at many different sites. The work of adhesion is the work to part them, or twice the metal's surface energy if that is less. The contact angle follows from it by the Young–Dupré equation.", "method": "r²SCAN+rVV10 with PAW at 450 eV, in the DFT code. The learned potential PET-MAD searched for the face's reconstruction and the film's placing, and DFT relaxed the lowest that it found, with the ceramic's lower half held and the film's outer layers rigid. There is no dipole correction. Each material's crystal and surface energy, and an insulator's band edges, were calculated once beforehand, and aren't among this design's timed runs.", "check_against_measurements": {"summary": "The work of adhesion was compared with published wetting, mostly read at second hand (Samsonov 1980, Xiao 1996, Nicholas 1998, Frage 2002, and others). Nearly all is of liquid drops, whose works were divided by 0.78, the median ratio of the liquids' measured tensions to the calculated surface energies. Only six pairs on these crystals were scored, too few for a verdict. Changes between Ag, Cu, Co and Ni on TiN were 0.89 J/m² off, against 1.68 for predicting none. The one change of substrate was 2.7 J/m² off, against a single doubtful angle for Co on ZrN, so the least change is supported only for a change of metal. On TiN and TiC, Ag, Cu, Co and Sn came out 0.5 to 1.2 J/m² too high. Pairs that reacted in the laboratory or were disputed were left out, though some are allowed here, such as Co on TiC. The angle was not scored, and the height is unchecked. Those six are all on the rock salt structure. Two that were found later, Cu on Mo₂C and Ag on Ti₂SnC, were missed by 0.1 and 0.2 J/m². The second was calculated to wet fully, so its value is just twice silver's surface energy. The other structures are unchecked, as are films of Sb, Bi and compounds.", "properties": {"work of adhesion": {"bar": "missed, with an error in a change of 1.30 J/m² where at most 0.45 was allowed, on 4 independent changes where 8 were needed", "least_change_taken_as_resolved": "1.5 J/m²"}}}, "known_limit": "The work to part is the strained film's, while the metal's surface energy is the unstrained one. The contact angle, the cap on the work of adhesion and any interface energy therefore mix the two, and may be biased where the strain changes the film's area by over 5%, as it does in this cell. The size of that bias wasn't calculated.", "work_of_adhesion_J_per_m2": 0.92, "work_to_part_J_per_m2": 1.98, "work_to_part_before_sides_relax_J_per_m2": 2.57, "work_to_part_by_PET_MAD_J_per_m2": 1.43, "given_back_as_sides_relax_J_per_m2": {"film": 0.36, "ceramic": 0.23}, "contact_angle_degrees": 0, "metal_surface_energy_J_per_m2": 0.46, "ceramic_surface_energy_mean_of_both_faces_J_per_m2": 2.63, "first_layer_above_highest_ceramic_atom_angstrom": 2.1, "first_layer_to_nearest_ceramic_atom": {"Cd–Mo": {"least_angstrom": 2.9, "mean_angstrom": 2.97, "film_atoms": 8, "film_atoms_near_the_least": 8, "near_means_within_angstrom": 0.35}, "Cd–N": {"least_angstrom": 2.38, "mean_angstrom": 2.97, "film_atoms": 8, "film_atoms_near_the_least": 3, "near_means_within_angstrom": 0.35}}, "in_the_top_angstrom_of_a_cell_of_the_bare_face": "1 N and 1 Mo", "area_angstrom2": 57.2, "film_principal_strains": [-0.0115, -0.0529], "angle_as_laid_between_film_shortest_in_plane_bond_and_face_shortest_repeat_degrees": 22.9, "k_mesh": [5, 2, 1], "crystals": ["Mo₂N is indexed in I41/amd, with a = 4.248 Å, c = 7.903 Å, as DFT relaxed it. It started from the Crystallography Open Database's entry 1541975, which PET-MAD relaxed first."], "structure_relaxed_by_PET_MAD": {"cell_angstrom": [[-3.146, 3.839, 0.0], [-8.599, -7.678, 0.0], [0.0, 0.0, 32.453]], "elements": ["Mo", "Mo", "Mo", "N", "N", "N", "N", "N", "N", "Mo", "Mo", "Mo", "Mo", "Mo", "Mo", "Mo", "Mo", "Mo", "Mo", "Mo", "Mo", "N", "N", "N", "N", "N", "N", "Mo", "Mo", "Mo", "Mo", "Mo", "Mo", "Mo", "Mo", "Mo", "Mo", "Mo", "Mo", "N", "N", "N", "N", "N", "N", "Mo", "Mo", "Mo", "Mo", "Mo", "Mo", "Mo", "Mo", "Mo", "Cd", "Cd", "Cd", "Cd", "Cd", "Cd", "Cd", "Cd", "Cd", "Cd", "Cd", "Cd", "Cd", "Cd", "Cd", "Cd", "Cd", "Cd", "Cd", "Cd", "Cd", "Cd", "Cd", "Cd", "Cd", "Cd", "Cd", "Cd", "Cd", "Cd", "Cd", "Cd"], "positions_angstrom": [[-7.178, -3.659, 5.693], [-0.397, 0.18, 5.693], [-5.361, 0.18, 5.693], [-6.268, -1.743, 5.5], [-8.086, -5.582, 5.5], [-4.451, 2.096, 5.5], [-8.862, -2.866, 6.407], [-2.081, 0.973, 6.407], [-3.898, -2.866, 6.407], [-7.908, -0.969, 6.519], [-9.726, -4.809, 6.519], [-2.945, -0.969, 6.519], [-7.304, -5.95, 7.386], [-3.668, 1.728, 7.386], [-5.486, -2.111, 7.386], [-7.795, -3.372, 8.244], [-1.014, 0.467, 8.244], [-5.978, 0.467, 8.244], [-5.272, -4.564, 9.161], [-10.236, -4.564, 9.161], [-3.454, -0.724, 9.161], [-9.44, -2.593, 9.241], [-2.659, 1.246, 9.241], [-4.477, -2.593, 9.241], [-6.956, -3.756, 10.17], [-0.175, 0.083, 10.17], [-5.139, 0.083, 10.17], [-6.135, -1.795, 10.222], [-7.953, -5.634, 10.222], [-4.318, 2.044, 10.222], [-8.635, -2.937, 11.193], [-1.863, 0.868, 11.207], [-3.691, -2.963, 11.188], [-5.948, -4.235, 12.018], [-10.824, -4.252, 11.951], [-4.095, -0.443, 12.009], [-6.818, -1.449, 12.947], [-8.598, -5.339, 13.042], [-1.646, -1.608, 12.834], [-7.627, -3.465, 12.985], [-0.762, 0.336, 12.897], [-5.79, 0.358, 12.931], [-9.141, -1.48, 15.737], [-2.457, 2.014, 15.748], [-3.262, -0.786, 15.286], [-9.167, -2.678, 14.063], [-2.379, 0.805, 14.057], [-4.2, -2.506, 13.938], [-6.506, -3.782, 14.668], [-11.372, -4.032, 14.546], [-4.982, -0.1, 14.737], [-7.129, -1.43, 15.686], [-9.056, -5.552, 15.619], [-1.547, -1.566, 15.602], [-9.822, -3.181, 17.162], [-10.258, -0.136, 17.719], [-11.588, -5.437, 18.098], [-12.101, -2.343, 18.608], [-13.801, -7.415, 17.711], [-14.282, -4.532, 18.464], [-16.086, -8.848, 18.684], [-16.394, -6.355, 16.939], [-11.74, -3.977, 21.085], [-12.214, -1.019, 21.48], [-13.968, -5.886, 21.338], [-14.438, -2.996, 21.245], [-16.089, -7.761, 21.525], [-16.591, -4.942, 20.389], [-9.668, -2.006, 20.389], [-18.734, -6.798, 21.159], [-10.189, -3.615, 24.167], [-10.688, -0.736, 24.167], [-12.339, -5.535, 24.167], [-12.837, -2.655, 24.167], [-14.489, -7.454, 24.167], [-14.987, -4.575, 24.167], [-16.638, -9.374, 24.167], [-17.137, -6.495, 24.167], [-11.788, -3.935, 26.953], [-12.287, -1.056, 26.953], [-13.938, -5.855, 26.953], [-14.436, -2.975, 26.953], [-16.088, -7.774, 26.953], [-16.586, -4.895, 26.953], [-9.639, -2.015, 26.953], [-18.736, -6.814, 26.953]]}, "structure_relaxed_by_DFT": {"cell_angstrom": [[-3.146, 3.839, 0.0], [-8.599, -7.678, 0.0], [0.0, 0.0, 32.453]], "elements": ["Mo", "Mo", "Mo", "N", "N", "N", "N", "N", "N", "Mo", "Mo", "Mo", "Mo", "Mo", "Mo", "Mo", "Mo", "Mo", "Mo", "Mo", "Mo", "N", "N", "N", "N", "N", "N", "Mo", "Mo", "Mo", "Mo", "Mo", "Mo", "Mo", "Mo", "Mo", "Mo", "Mo", "Mo", "N", "N", "N", "N", "N", "N", "Mo", "Mo", "Mo", "Mo", "Mo", "Mo", "Mo", "Mo", "Mo", "Cd", "Cd", "Cd", "Cd", "Cd", "Cd", "Cd", "Cd", "Cd", "Cd", "Cd", "Cd", "Cd", "Cd", "Cd", "Cd", "Cd", "Cd", "Cd", "Cd", "Cd", "Cd", "Cd", "Cd", "Cd", "Cd", "Cd", "Cd", "Cd", "Cd", "Cd", "Cd"], "positions_angstrom": [[-7.178, -3.659, 5.693], [-0.397, 0.18, 5.693], [-5.361, 0.18, 5.693], [-6.268, -1.743, 5.5], [-8.086, -5.582, 5.5], [-4.451, 2.096, 5.5], [-8.862, -2.866, 6.407], [-2.081, 0.973, 6.407], [-3.898, -2.866, 6.407], [-7.908, -0.969, 6.519], [-9.726, -4.809, 6.519], [-2.945, -0.969, 6.519], [-7.304, -5.95, 7.386], [-3.668, 1.728, 7.386], [-5.486, -2.111, 7.386], [-7.795, -3.372, 8.244], [-1.014, 0.467, 8.244], [-5.978, 0.467, 8.244], [-5.272, -4.564, 9.161], [-10.236, -4.564, 9.161], [-3.454, -0.724, 9.161], [-9.44, -2.593, 9.241], [-2.659, 1.246, 9.241], [-4.477, -2.593, 9.241], [-6.956, -3.756, 10.17], [-0.175, 0.083, 10.17], [-5.139, 0.083, 10.17], [-6.135, -1.795, 10.222], [-7.953, -5.634, 10.222], [-4.318, 2.044, 10.222], [-8.614, -2.944, 11.172], [-1.848, 0.877, 11.178], [-3.672, -2.97, 11.17], [-5.914, -4.242, 11.985], [-10.822, -4.285, 11.962], [-4.094, -0.429, 11.991], [-6.793, -1.441, 12.927], [-8.599, -5.347, 13.037], [-1.717, -1.558, 12.796], [-7.614, -3.483, 12.968], [-0.77, 0.328, 12.883], [-5.792, 0.382, 12.911], [-8.983, -1.479, 15.644], [-2.544, 2.039, 15.718], [-3.264, -0.798, 15.229], [-9.127, -2.699, 14.037], [-2.399, 0.874, 13.986], [-4.17, -2.526, 13.948], [-6.442, -3.789, 14.624], [-11.386, -3.984, 14.544], [-5.018, -0.123, 14.731], [-7.049, -1.558, 15.756], [-9.155, -5.536, 15.613], [-1.578, -1.587, 15.604], [-9.917, -3.146, 17.06], [-10.378, -0.212, 17.577], [-11.697, -5.496, 18.135], [-12.21, -2.43, 18.501], [-13.839, -7.532, 17.642], [-14.374, -4.59, 18.359], [-16.115, -8.991, 18.646], [-16.376, -6.494, 16.917], [-11.799, -3.94, 21.082], [-12.294, -0.989, 21.287], [-13.997, -5.869, 21.226], [-14.479, -2.971, 21.107], [-16.136, -7.722, 21.332], [-16.63, -4.896, 20.401], [-9.754, -1.982, 20.288], [-18.794, -6.8, 21.115], [-10.187, -3.586, 23.959], [-10.685, -0.706, 23.959], [-12.337, -5.505, 23.959], [-12.835, -2.626, 23.959], [-14.486, -7.425, 23.959], [-14.985, -4.545, 23.959], [-16.636, -9.344, 23.959], [-17.134, -6.465, 23.959], [-11.786, -3.905, 26.745], [-12.284, -1.026, 26.745], [-13.936, -5.825, 26.745], [-14.434, -2.946, 26.745], [-16.086, -7.745, 26.745], [-16.584, -4.865, 26.745], [-9.637, -1.986, 26.745], [-18.734, -6.785, 26.745]]}, "work_of_adhesion_is_capped": "The calculated work to part is larger than the metal's own work of cohesion, so the work of adhesion is the latter. The work to part is the interface's, and a margin of under about 0.1 J/m² doesn't settle which would break first.", "notes_on_the_results": {"warnings": ["In every placing that PET-MAD tried, some atom left its layer, so this interface is not abrupt."]}, "run_times": ["search of a film's placings with PET-MAD (86 atoms): 83 s on 16 vCPUs (AMD EPYC).", "r²SCAN+rVV10 relaxation of a slab, 5 runs (32 to 86 atoms): 75 to 437 s each on 16 vCPUs (AMD EPYC, Intel Xeon)."]}